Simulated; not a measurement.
{"formula": "MgS", "space_group": "F-43m", "property": "relaxed structure and ground state", "method": {"name": "B3LYP", "program": "dft", "in_general": "The crystal is relaxed with density functional theory in a plane-wave PAW code, using B3LYP, a hybrid functional that was fitted to molecules, with a fifth of exact exchange, with spin. DFT starts from a learned potential's guess (PET-MAD or PET-OMat) where that lies near the starting structure, and from the starting structure too where the guess goes far. A few collinear magnetic orders are tried wherever a moment survives, and the relaxation keeps the starting symmetry unless such an order lowers it. All this is at 0 K, for perfectly ordered crystals, without zero-point energy, spin–orbit coupling, a Hubbard U or long-range dispersion forces. Here r²SCAN relaxes each crystal first and searches its magnetic orders. B3LYP then relaxes it again on a coarser k-mesh, and its energy is corrected to the usual mesh by the change that r²SCAN shows between the two. In HSE06, where we tested it, that leaves an error of about 2 meV per atom in an insulator, and up to 20 in a metal. Where both functionals give a crystal no moments and a gap of over 0.15 eV, and r²SCAN shows that the coarser mesh displaces its structure, that is corrected in the same way."}, "values": {"volume_Å3_per_atom": 23.16, "density_g_per_cm3": 2.02, "formation_energy_eV_per_atom": -1.762, "band_gap_eV": 4.87, "least_direct_gap_eV": 4.87, "magnetic_order": "none"}, "structure": {"cell": {"a": 5.701}, "sites": [["Mg", "4a", 0, 0, 0], ["S", "4c", 0.25, 0.25, 0.25]], "relaxed_in": "B3LYP", "starting_structure": "a calculated one from the Open Quantum Materials Database", "before_relaxation": {"space_group": "F-43m", "cell": {"a": 5.68}, "sites": [["Mg", "4a", 0, 0, 0], ["S", "4c", 0.25, 0.25, 0.25]]}}, "notes_on_the_results": {"notes": ["Relaxed MgS: space group F-43m, 2 atoms in the primitive cell, 23.16 Å³ per atom, 2.02 g/cm³", "Neighbours: Mg has 4 S at 2.47 Å [MgS₄ tetrahedron]. S has 4 Mg at 2.47 Å.", "Formation energy: −1.762 eV per atom, from hcp Mg (space group P6_3/mmc) and orthorhombic S₈ (space group Fddd).", "Magnetism: no moments.", "r²SCAN had relaxed the crystal to 22.70 Å³ per atom.", "Band gap (B3LYP): 4.87 eV, direct, at Γ. On this structure r²SCAN's gap is 4.03 eV, and direct."]}, "run_times": {"this_calculation": ["r²SCAN single point, 4 runs (2 atoms): from 3 s (6×6×6 k-mesh, spin-polarised) to 5 s (9×9×9 k-mesh) on 4 vCPUs, summing to 14 s.", "r²SCAN relaxation (2 atoms, 6×6×6 k-mesh, 2 steps): 4 s on 4 vCPUs (Intel Xeon Platinum 8488C).", "B3LYP relaxation (2 atoms, 4×4×4 k-mesh, 4 steps): 16 s on 16 vCPUs (Intel Xeon).", "r²SCAN single point with band energies, 4 runs (2 atoms, 6×6×6 k-mesh): from 2 s to 4 s (both of those: bands at 11 k-points) on 4 vCPUs (AMD EPYC), summing to 12 s.", "B3LYP single point with band energies (2 atoms, 5×5×5 k-mesh, bands at 2 k-points): 5 s on 16 vCPUs (AMD EPYC).", "Together these used 7.6 vCPU-minutes."]}}